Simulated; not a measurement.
{"formula": "NH4BeF3", "space_group": "P2_1/c", "property": "effective masses", "method": {"name": "r²SCAN+rVV10 without spin–orbit coupling or phonons, as the bare bands' conductivity masses, averaged over each edge's carriers at 300 K", "program": "The DFT code and BoltzTraP2 26.3.1", "known_error": "We have no test on bands as narrow as its holes', whose masses depend strongly on the functional, and whose real carriers often hop as small polarons, while in our tests the electrons' masses of 12 semiconductors were 8% off HSE06's."}, "notes": ["A carrier's mass is the harmonic mean over directions.", "The distance to the next band is the least at one k-point, among the states within 0.1 eV of the edge.", "Coordinates of k are in the reciprocal axes of the conventional cell.", "The remaining notes are on the crystal's structure and ground state.", "The gap in r²SCAN+rVV10 is typically 20 to 30% too narrow, by our tests."], "structure": {"cell": {"a": 5.699, "b": 4.561, "c": 13.392, "beta": 114.58}, "sites": [["N", "4e", 0.1692, 0.2243, 0.3993], ["H", "4e", 0.0571, 0.0397, 0.3885], ["H", "4e", 0.0606, 0.0874, 0.8867], ["H", "4e", 0.2574, 0.2183, 0.347], ["H", "4e", 0.3141, 0.2279, 0.4782], ["Be", "4e", 0.4162, 0.1569, 0.1787], ["F", "4e", 0.1277, 0.2213, 0.1298], ["F", "4e", 0.4507, 0.738, 0.3934], ["F", "4e", 0.4539, 0.6848, 0.7056]], "relaxed_in": "r²SCAN+rVV10", "starting_structure": "a measured one from the Crystallography Open Database"}, "values": {"electron_mass_mₑ": 0.61, "electron_masses_by_direction_mₑ": {"at 11° from the normal to the ab plane": 0.57, "at 11° from a": 0.63, "along b": 0.65}, "electron_density_of_states_mass_mₑ": 0.61, "effective_density_of_conduction_states_at_300_K_per_cm3": 1.2e+19, "conduction_bottom_at": "Γ", "distance_to_the_next_conduction_band_eV": 0.87, "hole_mass_mₑ": 13, "hole_masses_by_direction_mₑ": {"at 3° from a": 6.1, "along b": 28, "at 3° from the normal to the ab plane": 43}, "hole_density_of_states_mass_mₑ": 17, "effective_density_of_valence_states_at_300_K_per_cm3": 1.7e+21, "valence_top_at": "near k = (0, 0.43, 0)", "distance_to_the_next_valence_band_eV": 0.0}, "ground_state": {"method": "r²SCAN+rVV10", "program": "dft", "energy_above_hull_meV_per_atom": 0, "magnetic_order": "none"}, "notes_on_the_results": {"notes": ["The remaining notes are on the crystal's structure and ground state.", "Its volume ends 7% smaller than in the measured structure from which it began. The calculation leaves out thermal and zero-point expansion.", "The crystal's relaxation began in space group Pc with 36 atoms in the primitive cell, and ended within 0.03 Å of the higher symmetry of space group P2_1/c."]}, "run_times": {"this_property": ["r²SCAN+rVV10 single point with band energies, 7 runs (36 atoms, 32 k-points): from 6 s (bands at 1 k-point) to 78 s (bands at 320 k-points) on 16 vCPUs (AMD EPYC), summing to 3.1 min.", "BoltzTraP2, band interpolation and Boltzmann transport (36 atoms, 12 bands, 443 irreducible k-points): 30 s on 4 vCPUs (AMD EPYC).", "Together these used 52 vCPU-minutes."]}}